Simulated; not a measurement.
{"formula": "AgAu2In2", "space_group": "P4/mbm", "property": "optical response and colour of a metal", "method": {"name": "r²SCAN", "program": "dft", "known_error": "In our tests on 21 metals, its reflectance near 633 nm missed the measured one by 4 percentage points in the median, but by 19 to 28 in copper, TiN and AuAl₂, and in an earlier test by 38 in VN."}, "notes": ["The spectrum is that of independent particles, without local fields or spin–orbit coupling. The free electrons' damping isn't calculated, but taken as 0.1 eV. The transitions between bands are smeared by 0.1 eV, and their lifetimes, which would smooth peaks and dips, are left out.", "A reflectance is a flat surface's at normal incidence, and the colour is that of its mirror reflection in daylight. They and ε are means over polarisations. The film is free-standing and has that mean ε, and the sunlight is AM1.5G. The sphere is far smaller than the wavelength, and a value for a range is a mean over photon energy.", "r²SCAN puts the filled d bands of Ag and Au too high, so any transitions from them begin too low, in a true metal by some tenths of an eV.", "The lowest plasmon is taken as the first energy at which ε₁ rises through zero with an ε₂ under 2, or under 5 if that zero is sharp. The strongest peak of energy loss can lie far higher. Over 8 eV ε₁ often grazes zero, so the plasmon can be many eV wide, and another zero could have counted. Its energy hasn't been tested against measurement."], "values": {"unscreened_plasma_energy_of_free_electrons_eV": 7.27, "least_unscreened_plasma_energy_over_polarisations_eV": 6.39, "polarisation_of_plasmon_and_onset": "along c", "lowest_plasmon_eV": 10.1, "interband_onset_eV": null, "reflectance_percent": {"450 nm": 82, "550 nm": 83, "633 nm": 83, "650 nm": 83}, "permittivity_at_633_nm": {"ε1": -25, "ε2": 16}, "interband_ε2": {"0.5 eV": 93, "0.75 eV": 58, "1 eV": 44, "1.25 eV": 37, "1.5 eV": 25, "2 eV": 14, "3 eV": 4.6, "5 eV": 2.9}, "plasmonic_quality_−ε1/ε2_at_633_nm": 1.6, "colour_CIELAB": {"L*": 93, "a*": 0, "b*": 0, "C*": 0}, "sunlight_absorbed_by_an_opaque_piece_percent": 16, "daylight_through_a_10_nm_film_percent": 22, "width_of_hyperbolic_range_eV": 0.0, "absorption_of_a_small_sphere_in_water_um2_per_um3": {"400 to 700 nm": 8.8, "700 to 1350 nm": 1.7}, "mean_interband_ε2_from_800_to_2500_nm": 47}, "structure": {"cell": {"a": 7.449, "c": 3.724}, "sites": [["Ag", "2a", 0, 0, 0], ["Au", "4g", 0.1393, 0.6393, 0], ["In", "4h", 0.3358, 0.8358, 0.5]], "relaxed_in": "r²SCAN", "starting_structure": "a calculated one from the Alexandria database"}, "ground_state": {"method": "r²SCAN", "program": "dft", "energy_above_hull_meV_per_atom": 102, "magnetic_order": "none"}, "notes_on_the_results": {"notes": ["The free electrons' plasma energy is 7.27 eV (6.4 across c and 8.8 along c). The plasmon is given for light polarised along c, where the crystal conducts best. With the transitions between bands, the lowest plasmon lies at 10.10 eV, where that polarisation's ε₁ rises through zero and ε₂, with the free electrons' part, is 1.4.", "Up to 8 eV, the mean ε₂ of the transitions between bands has a local peak of 3.7 at 5.9 eV. For light polarised along c, the ε₂ of the transitions between bands is already over 1 at 0.3 eV, the lowest energy that is looked at, so no onset is given. A clear window, in which it stays under 1 just above the plasmon, is looked for only where the plasmon lies under 5 eV.", "At 633 nm, by axis, ε is −23 + 20i across c and −29 + 5.8i along c. Depending on the polarisation, it reflects 78% across c and 93% along c, a contrast of 15 points.", "Between 0.5 and 5 eV, a small sphere of it in water absorbs with its most prominent peak at 4.14 eV, where its cross-section for each volume is 176 μm² per μm³ and ε is −3.5 + 1.7i for the polarisation that absorbs most. The sphere's plasmon needs ε₁ near −3.5 and a small ε₂.", "The remaining notes are on the crystal's structure and ground state.", "Another structure of this formula, one from Alexandria in space group Pmmn, lies 71 meV per atom below the crystal."]}, "run_times": {"this_property": ["r²SCAN single point with independent-particle optics (10 atoms, 256 k-points, 146 bands, k·p interpolation between the k-points): 3.8 min on 4 vCPUs (Intel Xeon)."]}}